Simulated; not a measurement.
{"formula": "KLaTeS", "space_group": "R3m", "property": "Bader charges", "method": {"name": "r²SCAN+rVV10, with Bader's analysis of the density", "program": "our DFT code", "known_error": "In our tests on over 100 crystals, our DFT code's and VASP's mean charges of an element differed by 0.01 e in the median, and by about 0.3 e at most, in perchlorates, where our DFT code's match a calculation with all the electrons."}, "notes": ["A Bader charge is not an oxidation state: in a salt it's usually smaller, and in an alloy it also counts how the atoms share the space.", "Our own script averages the atoms' charges, and gives any maximum of the density on a bond between two like atoms of a non-metal or metalloid to those atoms.", "The values leave out spin–orbit coupling.", "The remaining notes are on the crystal's structure and ground state.", "The gap in r²SCAN+rVV10 is typically 20 to 30% too narrow, by our tests.", "With spin–orbit coupling a gap in r²SCAN+rVV10 is usually too narrow, so it needn't be nearer the real one than the gap without."], "structure": {"cell": {"a": 4.459, "c": 23.127}, "sites": [["K", "3a", 0, 0, 0], ["La", "3a", 0, 0, 0.4846], ["Te", "3a", 0, 0, 0.2344], ["S", "3a", 0, 0, 0.7572]], "relaxed_in": "r²SCAN+rVV10", "starting_structure": "a calculated one from the Alexandria database"}, "values": {"mean_charges_e": {"K": 0.8, "La": 1.83, "Te": -1.25, "S": -1.38}, "mean_basin_volumes_Å3": {"K": 22.1, "La": 22.8, "Te": 49.9, "S": 38.0}}, "ground_state": {"method": "r²SCAN+rVV10", "program": "our DFT code", "energy_above_hull_meV_per_atom": 27, "magnetic_order": "none"}, "run_times": {"this_property": ["Our DFT code, r²SCAN+rVV10 single point with Bader charges (4 atoms, 338 k-points): 17 s on 4 vCPUs (Intel Xeon)."]}}